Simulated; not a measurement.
{"material": "amorphous Al₀.₆Si₀.₄O₁.₇ on GaAs", "family": "amorphous insulators on silicon, germanium and other cubic channels", "design": {"channel": "GaAs", "host": "Al", "guest": "Si", "share": 0.4, "nitrogen": 0}, "what": "band alignment of amorphous Al₀.₆Si₀.₄O₁.₇ and GaAs(001), as the mean of 10 stacks", "method": "A stack is periodic, with two abrupt interfaces on GaAs(001), and has no native oxide, interlayer, hydrogen or fixed charge. Both of the channel's faces end in Ga. The insulator has just enough extra anions to take the electrons of the faces' cut bonds. The insulator was melted and quenched between the faces by the learned potential PET-MAD, with every mass set to 25 u, under restraints that keep the channel whole, its back bonds free of anions, the anions apart and the film unpolarised. Then r²SCAN relaxed it for up to about eight steps at one k-point, with the channel's inner planes held, and lined up the two sides by the potentials at their atoms. The insulator's edges are medians over 6 cells of the glass alone, which PET-MAD quenched and r²SCAN relaxed. They are from PBE0 with 1/ε∞ of exact exchange, in one snapshot of PET-MAD's zero-point and 300 K vibrations. The channel's edges are HSE06's at r²SCAN's lattice, with the valence edge raised as spin–orbit coupling raises r²SCAN's. The code is our DFT code, but for the channel's lattice and spin–orbit shift and the glass's ε∞, which are VASP's. The optical permittivity is from r²SCAN in VASP.", "check_against_measurements": {"summary": "This method failed its check, against internal photoemission from one group on 12 channels and photoemission from seven groups on silicon. Between channels, a change in the insulator's conduction edge over the channel's valence edge was 0.68 eV off (root mean square), where 0.5 was allowed and predicting no change gives 0.70. A change of insulator was 0.69 eV off for electrons, against 0.64, and 0.87 for holes, against 0.92. Without silica, both were about twice as far off as predicting no change. Against internal photoemission, the conduction edges of insulators other than silica lay 0.5 eV too low on silicon, on average, and 0.5 eV too high on germanium. Barriers for holes were 0.7 eV too high on average, and Al₂O₃'s and HfO₂'s on silicon 0.9 to 2.3 eV too high. Nine of the alloy channels weren't compared, SiGe among them. The channel's gap, which the barrier for electrons subtracts, is unchecked, as are the density, the permittivity and the bonds.", "properties": {}}, "caveats": ["The potential feels no long-range field, and it sets where the ions near the interface end up, and so the interface's dipole. Melting eight pairs again in r²SCAN moved their mean barriers by up to 0.7 eV, and the standard errors leave that out.", "A stack has a gap if r²SCAN gives it over 0.3 eV at its one k-point. The others are averaged in, and the mean is unsound if they are the majority.", "By our own rule, a cell is partly crystallised if its cations' strongest Bragg peak is over half a perfect crystal's. Glassy ones have 0.15 to 0.4 of it, and some lie between.", "The hybrid's gaps of these glasses can miss those of real films by about 2 eV either way. Silica's is 9.9 eV against a measured 8.9 (Afanas'ev and Stesmans, 2000)."], "against_photoemission": "This very pair wasn't compared. In the check's Al₂O₃ on GaAs, the insulator's conduction edge over the channel's valence edge is 0.12 eV below one group's measured value, and the barrier for holes is 1.19 eV above what follows from that group's gap of the insulator. This design may miss by another amount.", "percent_of_stacks_with_a_gap": 100.0, "channel_gap_ev": 1.231, "values": {"electron_barrier_ev": 2.93, "hole_barrier_ev": 3.979, "insulator_gap_ev": 8.14, "density_g_cm3": 2.423, "optical_permittivity": 2.313}, "standard_errors_of_sampling": {"electron_barrier_ev": 0.127, "hole_barrier_ev": 0.111, "insulator_gap_ev": 0.098, "density_g_cm3": 0.053, "optical_permittivity": 0.035}, "standard_deviation_between_stacks_ev": 0.334, "with_the_glass_edges_from": {"r2scan": {"electron_barrier_ev": 1.949, "hole_barrier_ev": 1.638}, "hse06": {"electron_barrier_ev": 2.191, "hole_barrier_ev": 2.504}, "dielectric_dependent_pbe0_at_rest": {"electron_barrier_ev": 3.093, "hole_barrier_ev": 4.117}}, "partly_crystallised_but_counted_with_the_rest": {"stacks": "0 of 10", "cells_of_the_glass": "0 of 6"}, "definitions": "The barrier for holes is the channel's valence edge less the insulator's, and that for electrons is the insulator's conduction edge less the channel's. By our own rule, the glass's valence edge passes over one filled level for every 20 anions, which in oxides usually puts it 0.2 to 0.7 eV under the highest, and with nitrogen can put it further. Its conduction edge passes over up to as many empty levels that are spread over fewer than ten atoms.", "run_times": ["r²SCAN and HSE06 on the channel's crystal in our DFT code (8 atoms): 46 s on 16 vCPUs (Intel Xeon).", "melt, quench and vibrations of the glass with PET-MAD, 6 runs (116 atoms): 2,317 to 2,415 s each on 4 vCPUs (AMD EPYC).", "r²SCAN relaxation of the glass in our DFT code, 6 runs (116 atoms): 118 to 211 s each on 16 vCPUs (AMD EPYC, Intel Xeon).", "levels of the glass in our DFT code, once with HSE06 and twice with dielectric-dependent PBE0, 6 runs (116 atoms): 167 to 314 s each on 16 vCPUs (AMD EPYC, Intel Xeon).", "melt and quench of the insulator on the channel with PET-MAD, 10 runs (254 atoms): 567 to 1,715 s each on 16 vCPUs (AMD EPYC, Intel Xeon).", "r²SCAN relaxation of the stack in our DFT code, 10 runs (254 atoms): 261 to 694 s each on 16 vCPUs (Intel Xeon)."]}